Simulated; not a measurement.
{"formula": "ScPt9In2", "space_group": "P4/mmm", "property": "optical response and colour of a metal", "method": {"name": "r²SCAN", "program": "dft", "known_error": "In our tests on 21 metals, its reflectance near 633 nm missed the measured one by 4 percentage points in the median, but by 19 to 28 in copper, TiN and AuAl₂, and in an earlier test by 38 in VN."}, "notes": ["The spectrum is that of independent particles, without local fields or spin–orbit coupling. The free electrons' damping isn't calculated, but taken as 0.1 eV. The transitions between bands are smeared by 0.1 eV, and their lifetimes, which would smooth peaks and dips, are left out.", "A reflectance is a flat surface's at normal incidence, and the colour is that of its mirror reflection in daylight. They and ε are means over polarisations. The film is free-standing and has that mean ε, and the sunlight is AM1.5G. The sphere is far smaller than the wavelength, and a value for a range is a mean over photon energy.", "The lowest plasmon is taken as the first energy at which ε₁ rises through zero with an ε₂ under 2, or under 5 if that zero is sharp. The strongest peak of energy loss can lie far higher. Over 8 eV ε₁ often grazes zero, so the plasmon can be many eV wide, and another zero could have counted. Its energy hasn't been tested against measurement."], "structure": {"cell": {"a": 4.002, "c": 12.007}, "sites": [["Sc", "1a", 0, 0, 0], ["Pt", "1c", 0.5, 0.5, 0], ["Pt", "2e", 0, 0.5, 0.5], ["Pt", "2h", 0.5, 0.5, 0.3319], ["Pt", "4i", 0, 0.5, 0.1634], ["In", "2g", 0, 0, 0.3335]], "relaxed_in": "r²SCAN", "starting_structure": "a calculated one from the Alexandria database"}, "values": {"unscreened_plasma_energy_of_free_electrons_eV": 4.06, "least_unscreened_plasma_energy_over_polarisations_eV": 3.55, "polarisation_of_plasmon_and_onset": "across c", "lowest_plasmon_eV": 23.13, "interband_onset_eV": null, "reflectance_percent": {"450 nm": 65, "550 nm": 61, "633 nm": 63, "650 nm": 62}, "permittivity_at_633_nm": {"ε1": 3.8, "ε2": 41}, "interband_ε2": {"0.5 eV": 41, "0.75 eV": 53, "1 eV": 38, "1.25 eV": 27, "1.5 eV": 24, "2 eV": 39, "3 eV": 15, "5 eV": 7.8}, "colour_CIELAB": {"L*": 84, "a*": -1, "b*": -2, "C*": 2}, "sunlight_absorbed_by_an_opaque_piece_percent": 39, "daylight_through_a_10_nm_film_percent": 12, "width_of_hyperbolic_range_eV": 0.0, "absorption_of_a_small_sphere_in_water_um2_per_um3": {"400 to 700 nm": 11, "700 to 1350 nm": 4.1}, "mean_interband_ε2_from_800_to_2500_nm": 37}, "ground_state": {"method": "r²SCAN", "program": "dft", "energy_above_hull_meV_per_atom": 1, "magnetic_order": "none"}, "notes_on_the_results": {"notes": ["The free electrons' plasma energy is 4.06 eV (4.3 across c and 3.5 along c). The plasmon is given for light polarised across c, where the crystal conducts best. That polarisation's ε₁ first rises through zero at 1.05 eV, but with an ε₂ of 33 that is too damped to count as a plasmon. The lowest zero that is sharp, or has little loss, is the plasmon at 23.13 eV.", "Up to 8 eV, the mean ε₂ of the transitions between bands has local peaks of 53 at 0.7 eV and 41 at 1.9 eV. For light polarised across c, the ε₂ of the transitions between bands is already over 1 at 0.3 eV, the lowest energy that is looked at, so no onset is given. A clear window, in which it stays under 1 just above the plasmon, is looked for only where the plasmon lies under 5 eV.", "At 633 nm, depending on the polarisation, it reflects 64% across c and 61% along c, a contrast of 3 points.", "The absorption of a small sphere of it in water has no strong, clear peak between 0.5 and 5 eV, but rises to 66 μm² per μm³ by 5 eV. The sphere's plasmon needs ε₁ near −3.5 and a small ε₂.", "From 0.49 eV to 0.82 eV, ε₁ is negative for one polarisation and positive for another, and that is the widest of several such stretches. But to count as hyperbolic it has to be larger in size than ε₂ in both, and no such range is 0.05 eV wide. Within that stretch it comes nearest at 0.58 eV, where ε is −14 + 53i across c and 17 + 62i along c."]}, "run_times": {"this_property": ["r²SCAN single point with independent-particle optics (12 atoms, 324 k-points, 162-point k-mesh for the optics, 209 bands, k·p interpolation between the k-points): 2.8 min on 4 vCPUs (AMD EPYC)."]}}